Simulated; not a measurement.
{"series": "XPS lines: one dangling bond's passivants (at H117, a dangling bond on Si, backed by two Si and one O) in a stack of La-doped HfO₂/SiO₂ on Si(001), by the passivant", "what_changes": "the passivant. The atom with the hole differs too, as each member says", "about": "These values are gathered from the members' own records, and the series may have further members that aren't given here. A pair of members is compared in the methods that have both. The methods disagree on it if two put it in opposite orders, each by more than any stated margin, and it's otherwise too close to tell if one is within that margin. Signs are counted likewise. A percentage is null where the mean size is within the margin. Agreement between methods doesn't show that they're right.", "quantities": [{"quantity": "the change that the defect makes in an atom's O 1s binding energy, in eV, with the defect in charge 0", "methods_and_checks": ["XPS binding energies by ΔSCF in VASP 6.6.1, with plane waves to 420 eV and PAW potentials, in the screened hybrid HSE06, the meta-GGA r²SCAN and the GGA PBEsol, each self-consistent. A binding energy is the total energy with one core electron taken from one atom, less the ground state's, with the atoms held. The valence electrons relax about the hole. The hole is spherical and has no spin, and the other core electrons are frozen, so there are no multiplets, spin–orbit splittings, satellites or widths. The structures were relaxed beforehand in our DFT code's HSE06. The runs have the one k-point (¼, ¼, ¼). The electron leaves the cell, and the hole's periodic images are removed by this study's own solution of Komsa and Pasquarello's model, with the layers' calculated optical permittivities. That leaves a lone hole at its nearest interface, with the thick layer on each side going on for ever, and with any layer of under 8.5 Å between them as it is. No layer has free carriers. The defect has the lowest form that a search found near its site, from starts that were built by rule or proposed by learned potentials. It's named as it was built, and its bonds show what it became. Only a few of the added and near atoms have a hole. Most near ones were picked for a bond to an added atom or for the largest change of their potential in our DFT code, so they aren't typical. Each charge has the spin that a search for lower electronic states found in our DFT code, and keeps it with the hole. Of the charges that stayed at the defect, those given are up to three that HSE06 has lowest as the Fermi level crosses the gap of Si, with the one at its top, and the neutral one of a bare O vacancy. None under −4 was tried, and those over +4 only for some impurities and added protons. The defect's own images are removed by that model too, with static permittivities, and its cell is lined up with the clean stack at the far atoms. Each binding energy is calculated as a difference from the same line in a gas, and put on an absolute scale by the measured O 1s at 539.9 eV in H₂O (as given in Huang, J. Chem. Theory Comput., 20, 7990, 2024). A shift uses no measured value. The valence edge of Si is its bulk's, at the layer's middle in the clean stack, in each functional's own bands, and a crystal's includes spin–orbit coupling. Its distance from this cell's last filled level is our DFT code's, with r²SCAN's for PBEsol. A measurement from the Fermi level is higher by that level's height over the edge. Against measurements, this study's HSE06 values (r²SCAN's at metals) were off on average by 0.32 eV (28.4%) in 55 shifts of atoms at interfaces or defects (with the right sign in 50 of the 51 of 0.3 eV or more), 0.33 eV (12.1%) in 16 shifts between layers (with the right sign in 16 of the 16 of 0.3 eV or more) and 0.42 eV (42% of a typical shift of 1 eV) in 38 lines counted from another element's or from a metal's Fermi level. Our marks are 25% with nine right signs in ten for each of the first two groups, and 0.5 eV for the third. By those, the first misses. Without GeO₂'s values, whose miss led us to change Ge's PAW file, the first group was 0.29 eV (26.6%) off, and the first misses. 49 more measured values have no calculated one. A measured peak's assignment to a bonding is itself often inferred, and some were measured on another shell, as Ga's and Ge's 3d. Of the shifts in the first two groups, O's 12 were 0.50 eV (32.1%) off. As a test of the frozen core, HSE06's shifts between gas molecules were set against all-electron ΔSCF in PySCF: O 1s was, on average over 15 shifts, 0.02 eV (1%) off. Each value is one atom's, in one small model, and atoms of one bonding differ by a few tenths of an eV in a glass. The core is frozen but for the hole."], "members": [{"member": "a dangling bond on Si, backed by two Si and one O, with B in place of the Si (built at H117 and Si7), 1.0 Å into the Si from interface 4: O110, bonded to the added B, with bonds to one B and one Si", "HSE06": 0.45, "r²SCAN": 0.42, "PBEsol": 0.42}, {"member": "a dangling bond on Si, backed by two Si and one O, with Cl (built at H117), 0.4 Å into the amorphous SiO₂ from interface 4: O110, 2.1 Å from the defect's centre, with bonds to two Si", "HSE06": 0.06, "r²SCAN": 0.06, "PBEsol": 0.05}, {"member": "a dangling bond on Si, backed by two Si and one O, with F (built at H117), 0.2 Å into the amorphous SiO₂ from interface 4: O110, 2.0 Å from the defect's centre, with bonds to two Si", "HSE06": 0.16, "r²SCAN": 0.16, "PBEsol": 0.14}, {"member": "a dangling bond on Si, backed by two Si and one O, with OH (built at H117), 0.7 Å into the amorphous SiO₂ from interface 4: O254, 3.8 Å from the defect's centre, with bonds to two Si", "HSE06": 0.09, "r²SCAN": 0.09, "PBEsol": 0.09}, {"member": "a dangling bond on Si, backed by two Si and one O, with P in place of the Si (built at H117 and Si7), 0.3 Å into the Si from interface 4: O110, bonded to the added P, with bonds to one P and one Si", "HSE06": 0.13, "r²SCAN": 0.14, "PBEsol": 0.14}], "agreement": {"margin": 0.1, "all methods": {"on_each_member's_sign": {"agree": 3, "disagree": 0, "too_close_to_tell": 2}, "on_each_pair's_order": {"agree": 4, "disagree": 0, "too_close_to_tell": 6}}, "r²SCAN against HSE06": {"on_each_member's_sign": {"agree": 3, "disagree": 0, "too_close_to_tell": 2}, "on_each_pair's_order": {"agree": 4, "disagree": 0, "too_close_to_tell": 6}, "mean_difference": -0.004, "mean_absolute_difference_as_percent_of_the_mean_size": 4.5, "mean_absolute_difference_in_changes_between_members_as_percent_of_their_mean_size": 9.4}, "PBEsol against HSE06": {"on_each_member's_sign": {"agree": 3, "disagree": 0, "too_close_to_tell": 2}, "on_each_pair's_order": {"agree": 4, "disagree": 0, "too_close_to_tell": 6}, "mean_difference": -0.01, "mean_absolute_difference_as_percent_of_the_mean_size": 7.9, "mean_absolute_difference_in_changes_between_members_as_percent_of_their_mean_size": 11.8}}}, {"quantity": "the change that the defect makes in an atom's Si 2p binding energy, in eV, with the defect in charge 0", "methods_and_checks": ["XPS binding energies by ΔSCF in VASP 6.6.1, with plane waves to 420 eV and PAW potentials, in the screened hybrid HSE06, the meta-GGA r²SCAN and the GGA PBEsol, each self-consistent. A binding energy is the total energy with one core electron taken from one atom, less the ground state's, with the atoms held. The valence electrons relax about the hole. The hole is spherical and has no spin, and the other core electrons are frozen, so there are no multiplets, spin–orbit splittings, satellites or widths. The structures were relaxed beforehand in our DFT code's HSE06. The runs have the one k-point (¼, ¼, ¼). The electron leaves the cell, and the hole's periodic images are removed by this study's own solution of Komsa and Pasquarello's model, with the layers' calculated optical permittivities. That leaves a lone hole at its nearest interface, with the thick layer on each side going on for ever, and with any layer of under 8.5 Å between them as it is. No layer has free carriers. The defect has the lowest form that a search found near its site, from starts that were built by rule or proposed by learned potentials. It's named as it was built, and its bonds show what it became. Only a few of the added and near atoms have a hole. Most near ones were picked for a bond to an added atom or for the largest change of their potential in our DFT code, so they aren't typical. Each charge has the spin that a search for lower electronic states found in our DFT code, and keeps it with the hole. Of the charges that stayed at the defect, those given are up to three that HSE06 has lowest as the Fermi level crosses the gap of Si, with the one at its top, and the neutral one of a bare O vacancy. None under −4 was tried, and those over +4 only for some impurities and added protons. The defect's own images are removed by that model too, with static permittivities, and its cell is lined up with the clean stack at the far atoms. Each binding energy is calculated as a difference from the same line in a gas, and put on an absolute scale by the measured Si 2p at 107.3 eV in SiH₄ (as given in Ozaki, arXiv:1607.05544, 2016). A shift uses no measured value. The valence edge of Si is its bulk's, at the layer's middle in the clean stack, in each functional's own bands, and a crystal's includes spin–orbit coupling. Its distance from this cell's last filled level is our DFT code's, with r²SCAN's for PBEsol. A measurement from the Fermi level is higher by that level's height over the edge. Against measurements, this study's HSE06 values (r²SCAN's at metals) were off on average by 0.32 eV (28.4%) in 55 shifts of atoms at interfaces or defects (with the right sign in 50 of the 51 of 0.3 eV or more), 0.33 eV (12.1%) in 16 shifts between layers (with the right sign in 16 of the 16 of 0.3 eV or more) and 0.42 eV (42% of a typical shift of 1 eV) in 38 lines counted from another element's or from a metal's Fermi level. Our marks are 25% with nine right signs in ten for each of the first two groups, and 0.5 eV for the third. By those, the first misses. Without GeO₂'s values, whose miss led us to change Ge's PAW file, the first group was 0.29 eV (26.6%) off, and the first misses. 49 more measured values have no calculated one. A measured peak's assignment to a bonding is itself often inferred, and some were measured on another shell, as Ga's and Ge's 3d. Of the shifts in the first two groups, Si's 36 were 0.20 eV (10.8%) off. As a test of the frozen core, HSE06's shifts between gas molecules were set against all-electron ΔSCF in PySCF: Si 2p was, on average over 5 shifts, 0.26 eV (12%) too large. Each value is one atom's, in one small model, and atoms of one bonding differ by a few tenths of an eV in a glass. The core is frozen but for the hole."], "members": [{"member": "a dangling bond on Si, backed by two Si and one O, with B in place of the Si (built at H117 and Si7), 1.0 Å into the Si from interface 4: Si15, bonded to the added B, with bonds to three Si and one B", "HSE06": -0.04, "r²SCAN": -0.05, "PBEsol": -0.05}, {"member": "a dangling bond on Si, backed by two Si and one O, with Cl (built at H117), 0.4 Å into the amorphous SiO₂ from interface 4: Si7, bonded to the added Cl, with bonds to two Si, one Cl and one O", "HSE06": 0.65, "r²SCAN": 0.63, "PBEsol": 0.58}, {"member": "a dangling bond on Si, backed by two Si and one O, with F (built at H117), 0.2 Å into the amorphous SiO₂ from interface 4: Si7, bonded to the added F, with bonds to two Si, one F and one O", "HSE06": 0.86, "r²SCAN": 0.84, "PBEsol": 0.77}, {"member": "a dangling bond on Si, backed by two Si and one O, with OH (built at H117), 0.7 Å into the amorphous SiO₂ from interface 4: Si7, bonded to the added O, with bonds to two O and two Si", "HSE06": 0.46, "r²SCAN": 0.46, "PBEsol": 0.42}, {"member": "a dangling bond on Si, backed by two Si and one O, with P in place of the Si (built at H117 and Si7), 0.3 Å into the Si from interface 4: Si16, bonded to the added P, with bonds to three Si and one P", "HSE06": 0.27, "r²SCAN": 0.27, "PBEsol": 0.23}], "agreement": {"margin": 0.1, "all methods": {"on_each_member's_sign": {"agree": 4, "disagree": 0, "too_close_to_tell": 1}, "on_each_pair's_order": {"agree": 10, "disagree": 0}}, "r²SCAN against HSE06": {"on_each_member's_sign": {"agree": 4, "disagree": 0, "too_close_to_tell": 1}, "on_each_pair's_order": {"agree": 10, "disagree": 0}, "mean_difference": -0.01, "mean_absolute_difference_as_percent_of_the_mean_size": 2.2, "mean_absolute_difference_in_changes_between_members_as_percent_of_their_mean_size": 2.8}, "PBEsol against HSE06": {"on_each_member's_sign": {"agree": 4, "disagree": 0, "too_close_to_tell": 1}, "on_each_pair's_order": {"agree": 10, "disagree": 0}, "mean_difference": -0.05, "mean_absolute_difference_as_percent_of_the_mean_size": 11.0, "mean_absolute_difference_in_changes_between_members_as_percent_of_their_mean_size": 8.7}}}]}